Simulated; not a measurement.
{"formula": "BaGe2As2", "space_group": "P4_2mc", "property": "band gap", "method": {"name": "HSE06, without phonons or spin–orbit coupling, but for the values that name the coupling", "program": "dft"}, "notes": ["HSE06's band edges were sought on its k-mesh, at points where the ground state's bands lie at or near their edges, and where its own levels pointed to a narrower gap. So a place that symmetry doesn't fix is usually taken from those bands, and is only rough.", "Coordinates of k are in the reciprocal axes of the conventional cell."], "structure": {"cell": {"a": 7.815, "c": 8.663}, "sites": [["Ba", "2a", 0, 0, 0], ["Ba", "2c", 0, 0.5, 0.023], ["Ge", "4e", 0.1633, 0.5, 0.6076], ["Ge", "4e", 0.3346, 0.5, 0.3673], ["As", "8f", 0.2307, 0.2457, 0.7555]], "relaxed_in": "r²SCAN+rVV10", "starting_structure": "a measured one from the Crystallography Open Database"}, "values": {"band_gap_eV": 0.7, "gap_type": "indirect", "valence_top_at": "Γ", "conduction_bottom_at": "near k = (0.3, 0, 0)", "least_direct_gap_eV": 0.89, "least_direct_gap_at": "Γ", "band_gap_with_spin_orbit_eV": 0.7}, "ground_state": {"method": "r²SCAN+rVV10", "program": "dft", "energy_above_hull_meV_per_atom": 0, "band_gap_eV": 0.39, "magnetic_order": "none"}, "notes_on_the_results": {"notes": ["At their nearest, the two edges' k-points lie 0.24 Å⁻¹ apart.", "Spin–orbit coupling doesn't change the gap in r²SCAN on this structure, and so is taken not to change HSE06's."], "on_the_method": {"known_error": "In our tests on 27 semiconductors to which it gave under 1 eV, HSE06 missed the measured gap by 0.2 eV on average."}}, "run_times": {"this_property": ["HSE06 single point with band energies (20 atoms, 32 k-points, bands at 1 k-point): 42 s on 32 vCPUs (AMD EPYC).", "r²SCAN single point, 2 runs (20 atoms): 18 s (3×3×3 k-mesh) and 43 s (5×5×5 k-mesh) on 4 vCPUs (AMD EPYC).", "r²SCAN single point with band energies, 2 runs (20 atoms, 48 k-points): 18 s (bands at 16 k-points) and 30 s (bands at 46 k-points) on 16 vCPUs (AMD EPYC).", "r²SCAN+SOC single point with band energies (20 atoms, 36 k-points, with a search for the band edges over many further k-points): 2.0 min on 16 vCPUs (AMD EPYC).", "Together these used 72 vCPU-minutes.", "Of these, the runs added for a study of the band edges with spin–orbit coupling (methods run: r²SCAN, r²SCAN+SOC) used 50 vCPU-minutes.", "A calculation may also rest on runs that weren't added for it."]}}